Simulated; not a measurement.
{"formula": "Ca2AgAl7", "space_group": "P4mm", "property": "electric field gradients and quadrupole couplings", "method": {"name": "r²SCAN", "program": "dft", "known_error": "In our tests on 74 crystals, 83 quadrupole couplings of various elements lay typically 10% from the measured ones, and within 25% four times in five, though small ones can be far off."}, "notes": ["The gradients are for atoms at rest. Vzz is the tensor's principal value of largest size. A coupling is the size of eQVzz/h, for the isotope's tabulated quadrupole moment Q (Stone, IAEA, INDC(NDS)-0833, 2021). A site's number counts its element's sites in the structure's order."], "caution": "Some of these results are doubtful; see the notes after them.", "values": {"sites": {"Ca1": {"Vzz_1e21_V_per_m2": 1.01, "asymmetry": 0.0, "isotope": "43Ca", "quadrupole_coupling_size_MHz": 1.0, "highest_NQR_line_MHz": 0.214}, "Ca2": {"Vzz_1e21_V_per_m2": 1.59, "asymmetry": 0.0, "isotope": "43Ca", "quadrupole_coupling_size_MHz": 1.57, "highest_NQR_line_MHz": 0.336}, "Ag": {"Vzz_1e21_V_per_m2": -6.78, "asymmetry": 0.0}, "Al1": {"Vzz_1e21_V_per_m2": -1.78, "asymmetry": 0.0, "Vzz_axis": "along c (towards a neighbouring Ag)", "isotope": "27Al", "quadrupole_coupling_size_MHz": 6.32, "highest_NQR_line_MHz": 1.9}, "Al2": {"Vzz_1e21_V_per_m2": -0.72, "asymmetry": 0.0, "Vzz_axis": "along c (towards a neighbouring Al)", "isotope": "27Al", "quadrupole_coupling_size_MHz": 2.55, "highest_NQR_line_MHz": 0.764}, "Al3": {"Vzz_1e21_V_per_m2": -1.32, "asymmetry": 0.0, "Vzz_axis": "along c (towards a neighbouring Al)", "isotope": "27Al", "quadrupole_coupling_size_MHz": 4.69, "highest_NQR_line_MHz": 1.41}, "Al4": {"Vzz_1e21_V_per_m2": -1.23, "asymmetry": 0.23, "Vzz_axis": "along c", "isotope": "27Al", "quadrupole_coupling_size_MHz": 4.35, "highest_NQR_line_MHz": 1.29}, "Al5": {"Vzz_1e21_V_per_m2": -1.35, "asymmetry": 0.13, "Vzz_axis": "along c", "isotope": "27Al", "quadrupole_coupling_size_MHz": 4.78, "highest_NQR_line_MHz": 1.43}}}, "structure": {"cell": {"a": 4.211, "c": 11.619}, "sites": [["Ca", "1a", 0, 0, 0], ["Ca", "1b", 0.5, 0.5, 0.4951], ["Ag", "1a", 0, 0, 0.3855], ["Al", "1a", 0, 0, 0.6051], ["Al", "1b", 0.5, 0.5, 0.1085], ["Al", "1b", 0.5, 0.5, 0.8872], ["Al", "2c", 0.5, 0, 0.2482], ["Al", "2c", 0.5, 0, 0.7474]], "relaxed_in": "r²SCAN", "starting_structure": "a guess, made by putting other elements into another crystal's structure, and relaxing or resizing it with learned potentials"}, "ground_state": {"method": "r²SCAN", "program": "dft", "energy_above_hull_meV_per_atom": 0, "magnetic_order": "none"}, "notes_on_the_results": {"notes": ["By Löwdin's projections, Al1's p orbital along the axis of Vzz holds 0.93 electrons, and the two across it 0.77 each on average; Al3's p orbital along the axis of Vzz holds 0.82 electrons, and the two across it 0.79 each on average; Al5's p orbital along the axis of Vzz holds 0.82 electrons, and the two across it 0.67 each on average. These counts move charge from anions to cations, so they compare only between sites with like neighbours, and to about 0.03 electron. In our tests an imbalance of under 0.2 electron followed the gradient poorly.", "At Ca1, Ca2 and Ag, a coarser mesh of k-points may change the gradient by up to a quarter, or by 0.04 × 10²¹ V/m² where it is small.", "The remaining notes are on the crystal's structure and ground state.", "Learned potentials relaxed some other structures of this formula and put them higher, and DFT didn't calculate them, so one may still be lower."]}, "run_times": {"this_property": ["r²SCAN single point with electric field gradients, 2 runs (10 atoms): 8 s (968 k-points) and 12 s (1,960 k-points) on 16 vCPUs (AMD EPYC).", "r²SCAN single point (10 atoms, 432 k-points): 20 s on 4 vCPUs (AMD EPYC).", "Together these used 6.7 vCPU-minutes."]}}